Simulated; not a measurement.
{"formula": "C7H2BrCl2N", "space_group": "P2_1/c", "property": "refractive index and optical absorption", "method": {"name": "r²SCAN+rVV10 by independent particles, moved to HSE06's gap, without excitons, local fields, phonons or spin–orbit coupling", "program": "dft", "known_error": "In our tests on three crystals of molecules or rare-gas atoms the refractive index was 6 to 9% too high, partly because their relaxed cells are denser than the measured ones."}, "notes": ["Local fields, which are strong in a molecule or a molecular ion, would lower the index most along its bonds, and can halve the birefringence.", "The onsets rest on HSE06's gap, which is too narrow in such crystals, and leave out excitons, which lower a real edge and so take back much of that error, or reverse it. In our two tests, that gap lay 0.3 and 0.4 eV above the measured edge of absorption.", "The remaining notes are on the crystal's structure and ground state.", "In a crystal of molecules, the gap in r²SCAN+rVV10 was typically 35 to 45% narrower than by G₀W₀ in our tests."], "structure": {"cell": {"a": 3.831, "b": 11.681, "c": 17.651, "beta": 96.34}, "sites": [["C", "4e", 0.0333, 0.2189, 0.4514], ["C", "4e", 0.0644, 0.1681, 0.3813], ["C", "4e", 0.0619, 0.7273, 0.1843], ["C", "4e", 0.1219, 0.6742, 0.5427], ["C", "4e", 0.224, 0.665, 0.681], ["C", "4e", 0.248, 0.6174, 0.6087], ["C", "4e", 0.3626, 0.6074, 0.7483], ["H", "4e", 0.1398, 0.6353, 0.4878], ["H", "4e", 0.1888, 0.0855, 0.3767], ["N", "4e", 0.4824, 0.5604, 0.8027], ["Br", "4e", 0.2178, 0.1458, 0.5421], ["Cl", "4e", 0.0079, 0.6706, 0.2717], ["Cl", "4e", 0.4287, 0.0169, 0.1027]], "relaxed_in": "r²SCAN+rVV10", "starting_structure": "a measured one from the Crystallography Open Database"}, "values": {"refractive_index_at_long_wavelengths": 1.88, "electronic_permittivity": 3.54, "refractive_index_at_589_nm": 1.95, "refractive_index_at_589_nm_by_polarisation": {"at 9° from a": 1.67, "along b": 1.96, "nearly perpendicular to the ab plane": 2.19}, "birefringence_at_long_wavelengths": 0.448, "birefringence_at_589_nm": 0.518, "abbe_number": 17, "onset_of_direct_absorption_at_1_per_μm_eV": 4.24, "onset_above_band_gap_eV": 0.0, "onset_of_direct_absorption_at_10_per_μm_eV": 4.26, "direct_absorption_at_589_nm_per_μm": 0, "efficiency_of_an_ideal_solar_cell_0.5_μm_thick_by_direct_absorption_percent": 0.0}, "ground_state": {"method": "r²SCAN+rVV10", "program": "dft", "energy_above_hull_meV_per_atom": 290, "magnetic_order": "none"}, "notes_on_the_results": {"notes": ["Every transition is moved up by 0.74 eV, which makes the least direct gap 4.24 eV, as in HSE06. That is also its band gap.", "The transition across r²SCAN+rVV10's least direct gap, at Γ, is allowed: its Kane energy 2|p|²/m is 1.50 eV, as a mean over polarisations. Another strong transition lies only 0.10 eV higher, and isn't counted.", "The polarisations' onsets lie close together: their spread, from where one reaches 1 per μm to where all do, is 0.07 eV.", "Up to 11 eV, the mean ε₂, smoothed by 0.1 eV, has 5 peaks, of which the lowest in energy and the most prominent are 7.1 at 4.7 eV, 4.6 at 5.4 eV, 2.8 at 8.9 eV and 2.7 at 9.7 eV."]}, "run_times": {"this_property": ["HSE06 single point with band energies (52 atoms, 10 k-points, bands at 6 k-points): 40 s on 32 vCPUs (Intel Xeon).", "r²SCAN+rVV10 single point with independent-particle optics (52 atoms, 24 k-points, 275 bands, k·p interpolation between the k-points): 97 s on 16 vCPUs (Intel Xeon).", "r²SCAN+rVV10 single point with independent-particle optics (52 atoms, 24 k-points, 1 k-point for the optics, 83 empty bands): 31 s on 16 vCPUs (Intel Xeon).", "Together these used 55 vCPU-minutes."]}}